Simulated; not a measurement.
{"formula": "Xe", "space_group": "P6_3/mmc", "property": "relaxed structure and formation energy", "method": {"name": "r²SCAN+rVV10", "program": "dft", "known_error": "On crystals of molecules or chains in our tests, it missed measured formation enthalpies by 0.07 eV per atom and volumes by 3% on average. Its competing phases and elements may have used any of our builds. Put on one zero, their energies agreed within 0.13 meV per atom in nine of ten, but about one magnetic run in fifty ended in another state."}, "notes": ["A learned potential took the relaxation's first steps, and DFT finished it. No distortion of lower symmetry was looked for, except any that an order of spins or orbitals brings, so the crystal may be unstable against one.", "The values with spin–orbit coupling rest on a further run, with no atom moved. All the others leave it out.", "The hull is built from a list of measured and predicted phases of these elements, in the same method. Most of those were relaxed by a learned potential and then loosely by DFT, which in a few left the potential's cell as it was.", "In a crystal of molecules, the gap in r²SCAN+rVV10 was typically 35 to 45% narrower than by G₀W₀ in our tests.", "With spin–orbit coupling a gap in r²SCAN+rVV10 is usually too narrow, so it needn't be nearer the real one than the gap without."], "caution": "Some of these results are doubtful; see the notes after them.", "structure": {"cell": {"a": 4.326, "c": 7.063}, "sites": [["Xe", "2c", "1/3", "2/3", 0.25]], "relaxed_in": "r²SCAN+rVV10", "before_relaxation": {"source": "a calculated one from the Materials Project", "space_group": "P6_3/mmc", "cell": {"a": 4.549, "c": 7.365}, "sites": [["Xe", "2c", "1/3", "2/3", 0.25]]}}, "values": {"formation_energy_eV_per_atom": -0.171, "energy_above_hull_meV_per_atom": 0, "cohesive_energy_eV_per_atom": 0.17, "band_gap_eV": 6.83, "gap_is_direct": true, "least_direct_gap_eV": 6.83, "density_g_per_cm3": 3.81, "volume_Å3_per_atom": 57.23, "magnetic_order": "none", "formation_energy_with_spin_orbit_eV_per_atom": -0.178, "band_gap_with_spin_orbit_eV": 6.4, "least_direct_gap_with_spin_orbit_eV": 6.4, "dimensions_of_bonding": 0, "is_polar": false, "nearest_neighbours_Å": {"Xe–Xe": 4.33}, "neighbours": {"Xe": "12 Xe at 4.33 Å"}}, "measured": ["Measured on Xe (Fm-3m): band gap 9.3 eV (6 K, Wannier fit to the exciton series in reflectivity).", "Measured on Xe (solid, Fm-3m): band gap 9.28 eV (exciton absorption spectrum).", "Measured on Xe (fcc, Fm-3m): band gap 9.3 eV.", "Measured on Xe (solid): band gap 9.3 eV (solid, at zero pressure).", "Measured on Xe (Fm-3m): band gap 9.28 eV (experimental value quoted from Haensel et al.).", "Measured on Xe (fcc, Fm-3m): cohesive energy 0.17 eV per atom (low temperature).", "Measured on Xe (solid, Fm-3m): cohesive energy 0.16 eV per atom (heat of sublimation).", "Measured on Xe (fcc, Fm-3m): cohesive energy 16 kJ/mol, or 0.166 eV per atom (extrapolated to 0 K).", "Measured on Xe (fcc, Fm-3m): density 3560 kg/m³.", "Measured on Xe (fcc, Fm-3m): density 3.77 g/cm³."], "notes_on_the_results": {"notes": ["Judged by their distances, the atoms aren't bonded to each other.", "The formation energy is relative to Xe atoms.", "Another structure of this formula, one from the Materials Project in space group Fm-3m, is level with the crystal, and has nearly the same volume.", "No moments survive from a start with parallel spins.", "The band gap is direct, at Γ."]}, "run_times": {"relaxation_and_ground_state": ["r²SCAN+rVV10 single point, 2 runs (2 atoms, 75 k-points): 4 s (spin-polarised) and 4 s on 4 vCPUs (AMD EPYC).", "r²SCAN+rVV10 relaxation, 2 runs (2 atoms): 4 s (75 k-points, 6 steps) and 4 s (486 k-points, 2 steps) on 4 vCPUs (AMD EPYC).", "r²SCAN+rVV10 single point with band energies, 2 runs (2 atoms, 108 k-points): 5 s (bands at 64 k-points) and 5 s (bands at 3 k-points) on 4 vCPUs (AMD EPYC).", "r²SCAN+rVV10+SOC single point with band energies, 2 runs (2 atoms, 75 k-points): 5 s (bands at 7 k-points) and 7 s (with a search for the band edges over many further k-points) on 4 vCPUs (AMD EPYC).", "Together these used 2.5 vCPU-minutes."]}}